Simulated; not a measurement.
{"formula": "GeSb4Se7", "space_group": "P-3m1", "property": "point defect", "of": {"defect": "Sb vacancy", "site": ["Sb", "2d", "1/3", "2/3", 0.1544]}, "method": {"name": "r²SCAN+rVV10 supercell at one k-point, searched from several starting structures in PBEsol, corrected for its size, and set against HSE06's band edges", "program": "VASP 6.6.1, with our DFT code for the band edges and the permittivity, and pydefect 0.10.1 for the correction", "known_error": "This sort of defect wasn't checked systematically, but donors' levels deeper than 0.1 eV were 0.4 eV from measured ones on average, and anion vacancies' 0.6 eV; formation energies were 0.5 eV off for Schottky and Frenkel pairs, nearly all in halides, and a like calculation of neutral oxygen vacancies was 0.8 eV off."}, "notes": ["At a charge of −1 or above, the vacancy's holes can bond the anions around it in many ways. So further starting structures brought those anions together, or moved one towards the empty site. The most promising new structures, if any, were also relaxed in r²SCAN+rVV10, and count where it finds them clearly lower. A still lower one isn't ruled out.", "The remaining notes are on the crystal's structure and ground state.", "The ground state's two gaps alone don't show whether spin–orbit coupling has inverted the bands."], "caution": "Some of these results are doubtful; see the notes after them.", "values": {"host_band_gap_eV": 0.39, "stable_charges": [0, -1, -2, -3], "transition_levels": [{"charges": "0/-1", "above_valence_band_eV": 0.0, "below_conduction_band_eV": 0.39, "kind": "shallow acceptor"}, {"charges": "-1/-2", "above_valence_band_eV": 0.0, "below_conduction_band_eV": 0.38, "kind": "shallow acceptor"}, {"charges": "-2/-3", "above_valence_band_eV": 0.01, "below_conduction_band_eV": 0.38, "kind": "shallow acceptor"}], "formation_energy_with_fermi_level_at_valence_band_top_eV": {"0": 0.03, "-1": 0.03, "-2": 0.03, "-3": 0.04}, "formation_energy_with_fermi_level_in_mid_gap_eV": -0.54, "growth_for_these_energies": {"favours_the_defect": "most", "chemical_potentials_from_elements_at_0_K_eV": {"Sb": -0.09}, "in_equilibrium_with": ["the phases into which the crystal would decompose, in its place", "solid GeSe from Alexandria", "solid Sb₂Se₃ from the Materials Project", "solid GeSe₂ from the Materials Project"]}, "opposite_growth": {"chemical_potentials_from_elements_at_0_K_eV": {"Sb": 0.0}, "in_equilibrium_with": ["the phases into which the crystal would decompose, in its place", "elemental Sb"], "adds_to_formation_energy_eV": 0.09}}, "structure": {"cell": {"a": 4.017, "c": 22.573}, "sites": [["Ge", "1a", 0, 0, 0], ["Sb", "2d", "1/3", "2/3", 0.1544], ["Sb", "2d", "1/3", "2/3", 0.4166], ["Se", "1b", 0, 0, 0.5], ["Se", "2c", 0, 0, 0.2228], ["Se", "2d", "1/3", "2/3", 0.6521], ["Se", "2d", "1/3", "2/3", 0.9298]], "relaxed_in": "r²SCAN+rVV10", "starting_structure": "a calculated one from the Alexandria database"}, "ground_state": {"method": "r²SCAN+rVV10", "program": "our DFT code", "energy_above_hull_meV_per_atom": 25, "magnetic_order": "none"}, "notes_on_the_results": {"notes": ["Charges from +1 to −3 were calculated, in a supercell of 84 atoms whose images lie 10.6 Å apart. There, at one mean-value k-point, away from Γ, VASP relaxed 24 defect structures with PBEsol, and then, with r²SCAN+rVV10, the best at each charge that the defect held. A relaxation stops, often at its first step in the second functional, once it is predicted to gain under 4 meV more in the first or 8 meV in the second, and that gain is counted. One that runs out of steps may have up to 50 meV left. The size correction (after Kumagai and Oba) uses a static permittivity taken as 19 to over 200 by axis. In our DFT code's perturbation theory with r²SCAN a polar vibration is too near zero in frequency to fix the permittivity, and that vibration is taken as real and very soft. That functional gives this crystal a direct gap of only 0.25 eV, so the permittivity is a rough one, from a coarse k-mesh that avoids the points of high symmetry. Of two sites it is on the one that is lowest at a charge of −3, by 0.43 eV in PBEsol. Its other charges were started only there, and on another site its levels may differ.", "Aligned by the mean electrostatic potential, HSE06's valence-band top lies 0.08 eV below r²SCAN+rVV10's, and its conduction-band bottom 0.07 eV above r²SCAN+rVV10's, whose gap is 0.23 eV with the supercell's settings. These values leave out spin–orbit coupling, which narrows the ground state's gap by 0.10 eV. Unless it is said below, a deep level stays put while those edges move, so its depth changes by that edge's shift.", "The level (0/−1) is shallow: no deeper state of its hole was found by a search that began in PBEsol, and a hydrogen-like model with a calculated band mass of 0.24 free-electron masses binds it by under 0.01 eV. The level (−1/−2) is shallow: no deeper state of its hole was found by a search that began in PBEsol, and a hydrogen-like model with a calculated band mass of 0.24 free-electron masses binds it by under 0.01 eV. The level (−2/−3) is shallow: no deeper state of its hole was found by a search that began in PBEsol, and a hydrogen-like model with a calculated band mass of 0.24 free-electron masses binds it by under 0.01 eV.", "At a charge of −3, its 6 nearest Se (at first 2.79 to 3.00 Å away) move by under 0.05 Å on average.", "These energies put the crystal 25 meV per atom above its competing phases of other formulas, which is within the functional's error, so it is taken as level with them, which narrows the chemical potentials' range or fixes them.", "With the Fermi level at the valence-band top, the formation energy is 1.60 eV at a charge of +1. By these runs that charge is never stable, and in a larger cell the defect may not keep it.", "With the Fermi level less than 0.37 eV below the conduction-band bottom its energy is below zero, so it would form until it had pushed the Fermi level back.", "The remaining notes are on the crystal's structure and ground state.", "In r²SCAN+rVV10, a gap as narrow as this crystal's is often half the real one, or less."]}, "run_times": {"this_property": ["Our DFT code, r²SCAN single point, 2 runs (12 atoms): 6 s (36 k-points) and 10 s (162 k-points) on 4 vCPUs (AMD EPYC).", "Our DFT code, r²SCAN single point with band energies (12 atoms, 144 k-points, bands at 71 k-points): 12 s on 16 vCPUs (AMD EPYC).", "Our DFT code, r²SCAN single point with band energies, 3 runs (12 atoms): from 10 s (144 k-points, bands at 3 k-points) to 12 s (98 k-points, bands at 4 k-points) on 4 vCPUs (AMD EPYC), summing to 34 s.", "Our DFT code, HSE06 single point with band energies, 3 runs (12 atoms, 98 k-points): from 2.8 min (bands at 4 k-points) to 3.8 min (bands at 5 k-points) on 16 vCPUs (AMD EPYC), summing to 10 min.", "Our DFT code, r²SCAN DFPT permittivity and Born charges with their ground state (12 atoms, 36 k-points): 2.8 min on 16 vCPUs (AMD EPYC).", "Our DFT code, r²SCAN DFPT Γ-point phonons with their ground state (12 atoms, 36 k-points): 11 min on 16 vCPUs (AMD EPYC).", "pydefect, finite-size charge corrections, 27 runs: 3 to 5 s each on 4 vCPUs (AMD EPYC), summing to 2.0 min.", "Its runs, timed or not, include those on the perfect crystal, and any on an element, but not those behind its hull of competing phases."]}}